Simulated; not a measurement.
{"formula": "Li2Pd5Sn", "space_group": "I4/mmm", "property": "optical response and colour of a metal", "method": {"name": "r²SCAN", "program": "dft", "known_error": "In our tests on 21 metals, its reflectance near 633 nm missed the measured one by 4 percentage points in the median, but by 19 to 28 in copper, TiN and AuAl₂, and in an earlier test by 38 in VN."}, "notes": ["The spectrum is that of independent particles, without local fields or spin–orbit coupling. The free electrons' damping isn't calculated, but taken as 0.1 eV. The transitions between bands are smeared by 0.1 eV, and their lifetimes, which would smooth peaks and dips, are left out.", "A reflectance is a flat surface's at normal incidence, and the colour is that of its mirror reflection in daylight. They and ε are means over polarisations. The film is free-standing and has that mean ε, and the sunlight is AM1.5G. The sphere is far smaller than the wavelength, and a value for a range is a mean over photon energy.", "The lowest plasmon is taken as the first energy at which ε₁ rises through zero with an ε₂ under 2, or under 5 if that zero is sharp."], "values": {"unscreened_plasma_energy_of_free_electrons_eV": 3.83, "least_unscreened_plasma_energy_over_polarisations_eV": 3.62, "polarisation_of_plasmon_and_onset": "along c", "lowest_plasmon_eV": null, "interband_onset_eV": null, "reflectance_percent": {"450 nm": 53, "550 nm": 55, "633 nm": 55, "650 nm": 56}, "permittivity_at_633_nm": {"ε1": -3.3, "ε2": 18}, "interband_ε2": {"0.5 eV": 71, "0.75 eV": 65, "1 eV": 40, "1.25 eV": 27, "1.5 eV": 19, "2 eV": 18, "3 eV": 11, "5 eV": 5.5}, "plasmonic_quality_−ε1/ε2_at_633_nm": 0.19, "colour_CIELAB": {"L*": 79, "a*": 1, "b*": 2, "C*": 2}, "sunlight_absorbed_by_an_opaque_piece_percent": 38, "daylight_through_a_10_nm_film_percent": 27, "width_of_hyperbolic_range_eV": 0.0, "absorption_of_a_small_sphere_in_water_um2_per_um3": {"400 to 700 nm": 19, "700 to 1350 nm": 5.7}, "mean_interband_ε2_from_800_to_2500_nm": 44}, "structure": {"cell": {"a": 6.362, "c": 5.94}, "sites": [["Li", "4c", 0, 0.5, 0], ["Pd", "2a", 0, 0, 0], ["Pd", "8f", 0.25, 0.25, 0.25], ["Sn", "2b", 0, 0, 0.5]], "relaxed_in": "r²SCAN", "starting_structure": "a calculated one from the Alexandria database"}, "ground_state": {"method": "r²SCAN", "program": "dft", "energy_above_hull_meV_per_atom": 25, "magnetic_order": "none"}, "notes_on_the_results": {"notes": ["The free electrons' plasma energy is 3.83 eV (3.6 across c and 4.2 along c). The plasmon is given for light polarised along c, where the crystal conducts best. That polarisation's ε₁ first rises through zero at 7.78 eV, but with an ε₂ of 2.3 that is too damped to count as a plasmon. With such a loss a zero counts only if its width is under a fifth of its energy, and this one's width is 2.80 eV. That polarisation has no plasmon up to 24 eV.", "For light polarised along c, the ε₂ of the transitions between bands is already over 1 at 0.3 eV, the lowest energy that is looked at, so no onset is given.", "At 633 nm, depending on the polarisation, it reflects 54% across c and 58% along c, a contrast of 3 points by the unrounded values.", "The absorption of a small sphere of it in water has no strong, clear peak between 0.5 and 5 eV, but rises to 80 μm² per μm³ by 5 eV. The sphere's plasmon needs ε₁ near −3.5 and a small ε₂.", "From 6.89 eV to 7.77 eV, ε₁ is negative for one polarisation and positive for another, and that is the widest of several such stretches. But to count as hyperbolic it has to be larger in size than ε₂ in both, and no such range is 0.05 eV wide. Within that stretch it comes nearest at 7.60 eV, where ε is 0.34 + 2.8i across c and −0.15 + 2.6i along c.", "The remaining notes are on the crystal's structure and ground state.", "The crystal lies 25 meV per atom above another structure of this formula, one built by analogy with a form of Li₂Pd₅Si, in space group Pbam."]}, "run_times": {"this_property": ["r²SCAN single point with independent-particle optics (8 atoms, 8×8×8 k-mesh, 119 bands, k·p interpolation between the k-points): 80 s on 4 vCPUs (Intel Xeon)."]}}